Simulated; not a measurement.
{"formula": "LaAu5", "space_group": "F-43m", "property": "Mössbauer parameters", "of": {"nucleus": "197Au"}, "method": {"name": "r²SCAN", "program": "dft", "known_error": "Those of linear gold(I) were 11 to 38% too small, and those of square-planar gold(III) up to 1.9 mm/s off, most of all where the measured one is near zero."}, "notes": ["Spin–orbit coupling is left out, which can move the gradients at and beside Au. In our tests it moved some heavy elements' by next to nothing, and Bi's in Bi₂Se₃ by over half."], "caution": "The crystal's structure or ground state is in some doubt; see the notes after the results.", "structure": {"cell": {"a": 7.88}, "sites": [["La", "4a", 0, 0, 0], ["Au", "4c", 0.25, 0.25, 0.25], ["Au", "16e", 0.6243, 0.6243, 0.6243]], "relaxed_in": "r²SCAN", "starting_structure": "a calculated one from the Alexandria database"}, "values": {"sites": {"Au1": {"isomer_shift_mm_per_s": null, "quadrupole_splitting_mm_per_s": 0}, "Au2": {"isomer_shift_mm_per_s": null, "quadrupole_splitting_mm_per_s": -2.51, "Vzz_1e21_V_per_m2": -23.7, "asymmetry": 0, "Vzz_axis": "along ⟨111⟩"}}}, "ground_state": {"method": "r²SCAN", "program": "dft", "energy_above_hull_meV_per_atom": 25, "magnetic_order": "none"}, "notes_on_the_results": {"notes": ["The parameters are for atoms at rest. Velocities are for the γ ray of 77.3 keV. The splitting has the sign of eQVzz, for the ground level's tabulated quadrupole moment Q of +547 mb (Stone, IAEA, INDC(NDS)-0833, 2021). A site's number counts its element's sites in the structure's order.", "At Au1 the isomer shift comes out as +1.51 mm/s.", "At Au2 the isomer shift comes out as +1.86 mm/s.", "By Löwdin's projections in the DFT code, Au1's d orbitals hold 9.76 electrons; Au2's d orbitals hold 9.68 electrons, and dxy + dx²−y² − (dxz + dyz)/2 − dz² is +0.02, with z along the axis of Vzz. These counts move charge from anions to cations, so they compare only between sites with like neighbours, and to about 0.03 electron. A positive imbalance makes Vzz more positive, but uneven p orbitals, which aren't counted, often outweigh it.", "The isomer shift is against a source in Pt, from the density at the nucleus by a straight line that is fitted to the measured shifts of 12 sites. It misses those by nearly a fifth of their range, so the shift isn't given as a value.", "The remaining notes are on the crystal's structure and ground state.", "Learned potentials relaxed some other structures of this formula and put them higher, and DFT didn't calculate them, so one may still be lower."]}, "run_times": {"this_property": ["r²SCAN single point with electric field gradients (6 atoms, 15×15×15 k-mesh): 26 s on 4 vCPUs (Intel Xeon).", "r²SCAN single point with electric field gradients on a coarser k-mesh as a check (6 atoms, 12×12×12 k-mesh): 12 s on 4 vCPUs (Intel Xeon).", "r²SCAN single point (6 atoms, 9×9×9 k-mesh): 15 s on 4 vCPUs (AMD EPYC).", "Together these used 3.5 vCPU-minutes."]}}